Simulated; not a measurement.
{"formula": "(NH4)4P4S8·2H2O", "space_group": "Pbam", "property": "relaxed structure and formation energy", "method": {"name": "r²SCAN+rVV10", "program": "dft", "known_error": "On molecular and organic crystals with hydrogen in our tests, none with a Hubbard U, it put 14 formation energies 0.1 eV per atom below their measured enthalpies, and made volumes 5% too small, on average. Its competing phases and elements may have used any of our builds. Put on one zero, their energies agreed within 0.13 meV per atom in nine of ten, but about one magnetic run in fifty ended in another state."}, "notes": ["The hull is built from a list of measured and predicted phases of these elements, in the same method. Most of those were relaxed by a learned potential and then loosely by DFT, which in a few left the potential's cell as it was.", "The formation energy leaves out zero-point energy, which matters with so much hydrogen, and in our tests those of compounds rich in N–H bonds lay 0.06 to 0.19 eV per atom below their measured enthalpies.", "The cohesive energy is relative to free atoms, and not to free molecules.", "A label such as N1 counts that element's sites, in the structure's order.", "In a crystal of molecules, the gap in r²SCAN+rVV10 was typically 35 to 45% narrower than by G₀W₀ in our tests."], "structure": {"cell": {"a": 8.143, "b": 14.008, "c": 8.645}, "sites": [["N", "4g", 0.1973, 0.1905, 0], ["N", "4h", 0.1151, 0.8415, 0.5], ["H", "4g", 0.0713, 0.1856, 0], ["H", "4g", 0.2382, 0.2607, 0], ["H", "4h", 0.2399, 0.8312, 0.5], ["H", "4h", 0.0918, 0.9133, 0.5], ["H", "8i", 0.065, 0.8088, 0.4044], ["H", "8i", 0.1843, 0.9105, 0.089], ["H", "8i", 0.2615, 0.655, 0.0967], ["P", "8i", 0.0808, 0.5675, 0.3661], ["O", "4g", 0.1498, 0.8729, 0], ["S", "8i", 0.0426, 0.3233, 0.2769], ["S", "8i", 0.1951, 0.0386, 0.2883]], "relaxed_in": "r²SCAN+rVV10", "before_relaxation": {"source": "a measured one from the Crystallography Open Database", "space_group": "Pbam", "cell": {"a": 8.079, "b": 14.337, "c": 8.681}, "sites": [["N", "4g", 0.2183, 0.1917, 0], ["N", "4h", 0.0997, 0.8504, 0.5], ["H", "4g", 0.1071, 0.1615, 0], ["H", "4g", 0.2453, 0.2572, 0], ["H", "4h", 0.1504, 0.792, 0.5], ["H", "4h", 0.165, 0.9078, 0.5], ["H", "8i", 0.0296, 0.857, 0.4121], ["H", "8i", 0.1575, 0.9026, 0.0888], ["H", "8i", 0.2328, 0.6635, 0.0929], ["P", "8i", 0.0782, 0.5662, 0.3683], ["O", "4g", 0.1392, 0.8759, 0], ["S", "8i", 0.0448, 0.3262, 0.2839], ["S", "8i", 0.1975, 0.0396, 0.2876]]}}, "values": {"formation_energy_eV_per_atom": -0.504, "energy_above_hull_meV_per_atom": 14, "cohesive_energy_eV_per_atom": 3.41, "band_gap_eV": 2.89, "gap_is_direct": false, "least_direct_gap_eV": 3.03, "density_g_per_cm3": 1.65, "volume_Å3_per_atom": 12.97, "magnetic_order": "none", "dimensions_of_bonding": 0, "is_polar": false, "nearest_neighbours_Å": {"H–O": 0.97, "N–H": 1.02, "P–S": 1.99}, "neighbours": {"N1 and N2": "4 H at 1.02 to 1.04 Å", "H1 and H2": "1 N at 1.03 to 1.04 Å, facing 1 O at 1.82 to 1.98 Å (N–H···O 159 to 169°)", "H3 and H4": "1 N at 1.02 to 1.03 Å, facing 2 S at 2.62 to 2.67 Å (N–H···S 126 to 132°)", "H5 and H7": "1 N at 1.03 Å, facing 1 S at 2.32 to 2.35 Å (N–H···S 149 to 152°)", "H6": "1 O at 0.97 Å, facing 1 S at 2.49 Å (O–H···S 161°)", "P": "2 S at 1.99 Å (119° apart) and 2 P at 2.30 and 2.32 Å", "O": "2 H at 0.97 Å (104° apart)", "S1 and S2": "1 P at 1.99 Å"}, "lowest_mixture_of_other_formulas": [{"formula": "(NH4)2P2H2S6", "space_group": "P-1", "share_of_atoms": 0.561, "formation_energy_eV_per_atom": -0.383, "structure_is_from": "our own calculations"}, {"formula": "NH4PH2S2", "space_group": "Cmme", "share_of_atoms": 0.21, "formation_energy_eV_per_atom": -0.33, "structure_is_from": "our own calculations"}, {"formula": "(NH4)2HPO4", "space_group": "P2_1/c", "share_of_atoms": 0.112, "formation_energy_eV_per_atom": -1.097, "structure_is_from": "the Materials Project"}, {"formula": "(NH4)4P2O7", "space_group": "C2/c", "share_of_atoms": 0.102, "formation_energy_eV_per_atom": -1.087, "structure_is_from": "the Materials Project"}, {"formula": "P", "share_of_atoms": 0.014}], "energy_above_that_mixture_meV_per_atom": 14}, "measured": ["The calculation began from the structure of COD 1528469 (Angewandte Chemie (German Edition) 93, 121, 1981).", "Measured: volume 13.23 Å³/atom (diffraction)."], "notes_on_the_results": {"notes": ["DFT reaches this structure both by itself and after a learned potential has taken the relaxation's first steps. No distortion of lower symmetry was looked for, except any that an order of spins or orbitals brings, so the crystal may be unstable against one.", "The strongest bonds, judged by their lengths, form separate P₄S₈, NH₄ and H₂O groups, and the shortest contact between those is H–O at 1.82 Å. Between atoms other than H it is N–O at 2.84 Å.", "The formation energy is relative to N₂ molecules, H₂ molecules, black P (measured enthalpies usually start from red P or else from white P, which lies higher), O₂ molecules and orthorhombic S₈.", "No moments survive from a start with parallel spins.", "The band gap is indirect, from the zone-boundary point k = (0, 0, 0.5) to a point near k = (0.11, 0, 0). The least direct gap lies at a point near k = (0, 0, 0.4). Here k is in the reciprocal axes of the conventional cell."]}, "run_times": {"relaxation_and_ground_state": ["The learned potential PET-MAD, first guess at the structure, which DFT may not use (76 atoms): 26 s on 4 vCPUs (Intel Xeon).", "r²SCAN+rVV10 single point, 2 runs (76 atoms, 12 k-points, spin-polarised): 34 to 39 s each on 16 vCPUs (Intel Xeon).", "r²SCAN+rVV10 relaxation, 4 runs (76 atoms): from 22 s (8 k-points, 5 steps) to 31 s (12 k-points, 9 steps) on 16 vCPUs, summing to 1.7 min.", "r²SCAN+rVV10 single point with band energies, 3 runs (76 atoms, 12 k-points): from 22 s (bands at 27 k-points) to 36 s (bands at 75 k-points) on 16 vCPUs, summing to 93 s.", "Together these used 73 vCPU-minutes."]}}